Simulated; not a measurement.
{"formula": "Ra3Mg2Sb4", "space_group": "C2/m", "property": "electric field gradients and quadrupole couplings", "method": {"name": "r²SCAN+rVV10", "program": "dft", "known_error": "In our tests on 74 crystals, 83 quadrupole couplings of various elements lay typically 10% from the measured ones, and within 25% four times in five, though small ones can be far off."}, "notes": ["The gradients are for atoms at rest. Vzz is the tensor's principal value of largest size. A coupling is the size of eQVzz/h, for the isotope's tabulated quadrupole moment Q (Stone, IAEA, INDC(NDS)-0833, 2021). A site's number counts its element's sites in the structure's order.", "Spin–orbit coupling is left out, which can move the gradients at and beside Sb. In our tests it moved some heavy elements' by next to nothing, and Bi's in Bi₂Se₃ by over half.", "We haven't compared a gradient at Ra1 and Ra2 with measurement, so the known error doesn't cover it.", "The remaining notes are on the crystal's structure and ground state.", "Nearly all the compounds of Ra from which the hull is built are copies of like elements' compounds, so a missing competing phase is likelier than usual."], "caution": "Some of these results are doubtful; see the notes after them.", "values": {"sites": {"Ra1": {"Vzz_1e21_V_per_m2": 16.0, "asymmetry": 0.98}, "Ra2": {"Vzz_1e21_V_per_m2": 7.38, "asymmetry": 0.44}, "Mg": {"Vzz_1e21_V_per_m2": 0.52, "asymmetry": 0.76, "isotope": "25Mg", "quadrupole_coupling_size_MHz": 2.51, "highest_NQR_line_MHz": 0.69}, "Sb1": {"Vzz_1e21_V_per_m2": -4.86, "asymmetry": 0.75, "Vzz_axis": "at 40° to its shortest bond (to Mg)", "isotope": "121Sb", "quadrupole_coupling_size_MHz": 63.8, "highest_NQR_line_MHz": 17.6}, "Sb2": {"Vzz_1e21_V_per_m2": 42.8, "asymmetry": 0.34, "Vzz_axis": "towards a neighbouring Sb", "isotope": "121Sb", "quadrupole_coupling_size_MHz": 562, "highest_NQR_line_MHz": 165}}}, "structure": {"cell": {"a": 18.527, "b": 4.926, "c": 7.964, "beta": 112.61}, "sites": [["Ra", "2a", 0, 0, 0], ["Ra", "4i", 0.1409, 0, 0.5704], ["Mg", "4i", 0.3231, 0, 0.0269], ["Sb", "4i", 0.2072, 0, 0.184], ["Sb", "4i", 0.4867, 0, 0.3112]], "relaxed_in": "r²SCAN+rVV10", "starting_structure": "a guess, made by putting other elements into another crystal's structure, with its cell estimated from like compounds, by learned potentials and a fit to DFT's volumes"}, "ground_state": {"method": "r²SCAN+rVV10", "program": "dft", "energy_above_hull_meV_per_atom": 0, "magnetic_order": "none"}, "notes_on_the_results": {"notes": ["By Löwdin's projections, Sb1's p orbital along the axis of Vzz holds 1.46 electrons, and the two across it 1.47 each on average; Sb2's p orbital along the axis of Vzz holds 0.96 electrons, and the two across it 1.44 each on average. These counts move charge from anions to cations, so they compare only between sites with like neighbours, and to about 0.03 electron. In our tests such counts followed large changes of a gradient, but not always those of about 10%.", "At Ra1, Ra2 and Mg, a coarser mesh of k-points may change the gradient by up to a quarter, or by 0.04 × 10²¹ V/m² where it is small.", "Where the asymmetry is near 1, Vzz's sign and axis say little.", "The remaining notes are on the crystal's structure and ground state.", "The ground state's bands, in r²SCAN+rVV10, touch or overlap only slightly, and that functional can close a real gap."]}, "run_times": {"this_property": ["r²SCAN+rVV10 single point with electric field gradients, 2 runs (9 atoms): 27 s (640 k-points) and 67 s (1,296 k-points) on 16 vCPUs (Intel Xeon).", "r²SCAN+rVV10 single point (9 atoms, 300 k-points): 44 s on 16 vCPUs (Intel Xeon).", "Together these used 37 vCPU-minutes."]}}